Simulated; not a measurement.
{"fragment": "SiH3Cl", "formula": "SiH3Cl", "face": "HfSi(210)", "about": "Part of a network of reactions for the thermal atomic layer deposition of HfSi on itself. The slab was cut from the crystal at rev-vdW-DF2's lattice (a = 6.878, b = 3.778, c = 5.234 Å), and is 6.0 Å thick, with its lowest 42% of atoms held and Si outermost. In rev-vdW-DF2 it had the lowest surface energy of 39 endings of 9 low-index faces that aren't polar, each in its smallest cell, at chemical potentials midway between those of the film's equilibria with its two neighbouring solids. In rev-vdW-DF2's tests of this slab with Cl, CO and an adatom, a finer k-mesh than the energies' moved an energy of adsorption by up to 0.004 eV (0.2%), a wider cell (where the site was the same) by 0.009 eV (0.5%), and more held layers by 0.07 eV (4.1%), where the percentages are of those energies' mean size.", "method": "Plane-wave PAW DFT. rev-vdW-DF2 made the structures and vibrations, from starts that learned potentials proposed, and r²SCAN+rVV10, optB88-vdW and RPBE are single points on those structures. optB88-vdW is close kin to rev-vdW-DF2, so their agreement shows little, and RPBE has no dispersion, so it binds large fragments too weakly. A star marks what is adsorbed. Each fragment is alone in its cell on a clean face, where a film that grows is crowded and rough. Energies are electronic, with no zero-point energy unless they say so. The slab is Hf24Si24, with its lowest 20 atoms held, in a cell of 1.07 nm² by 22.5 Å, with a dipole correction. Its k-mesh is 2×2 shifted for structures and 3×3 for energies, which are extrapolated from a Gaussian smearing of 0.2 eV. Each energy had a search for lower electronic states. rev-vdW-DF2's also tested for a magnet, and the other methods have spin only where it found one. Free molecules and solids were relaxed in rev-vdW-DF2 too, in cells and meshes of their own, and each method has one cutoff for them and the slab. Atoms count as bonded within 1.22 times the sum of their covalent radii plus 0.1 Å, and hollows of different stacking aren't told apart. Wavenumbers are with the slab held still, so by the reduced mass the stretch of a bond to one of its atoms is too low, by up to about half where that atom is much the lighter.", "search": "The learned potential PET-MAD relaxed 40 starts, which were made by bringing the free molecule down onto the face, and as that could put its centre on the slab, 24 more that were docked. It then tried 16 changes to the lowest. Another learned potential relaxed 96 more starts. DFT relaxed 5 of the proposed structures.", "known_errors": ["Against 9 binding energies of H, O and small molecules on Ru, Rh and Ir, derived from measurements, the mean absolute error was 0.33 eV (29% of the mean size) in rev-vdW-DF2, 0.49 (43%) in r²SCAN+rVV10, 0.33 (29%) in optB88-vdW and 0.29 (25%) in RPBE. In rev-vdW-DF2, all of them were too strong. RPBE's error is mostly that of NH₃ and two alkanes, which it binds too weakly or not at all. In rev-vdW-DF2, 7 differences between them of over 0.2 eV (0.61 on average) were 25% off, and 100% had the right sign. So rev-vdW-DF2 missed our pass mark (0.2 eV and 25%, with differences under 50% off and 85% right in sign). Trends between faces are barely tested. No measured case had a halogen, a precursor or a large ligand, or was on Mo or a compound.", "A random 75 early fragments were searched again, about three times as hard and from another seed. In rev-vdW-DF2 that found a state over 0.1 eV lower (3% of a mean formation energy) in 6 of them, by at most 0.8 eV. The larger ones among them had had about 50 to 65 starts on PET-MAD, where later ones have 112."], "first_starts_that_became_something_else_on_PET-MAD": {"SiH3* + Cl*": 13}, "adsorption_energy_eV": {"reaction": "SiH3Cl(g) → SiH3Cl*", "rev-vdW-DF2": -1.59, "r²SCAN+rVV10": -1.66, "optB88-vdW": -1.49, "RPBE": -0.69, "range": "0.97 eV, 71% of their mean size (0.17 eV without RPBE)", "signs": "agree"}, "formation_energy_eV": {"reaction": "SiH4(g) + HCl(g) → SiH3Cl* + H2(g)", "rev-vdW-DF2": -2.34, "r²SCAN+rVV10": -2.45, "optB88-vdW": -2.28, "RPBE": -1.37, "range": "1.08 eV, 51% of their mean size (0.17 eV without RPBE)", "signs": "agree"}, "desorption": {"about": "Whole, by detailed balance with an ideal gas, assuming that every collision sticks with no barrier, on 15 sites a nm². It may react sooner. The adsorbate's atoms vibrate harmonically on a rigid slab, with imaginary modes and those under 50 cm⁻¹ raised to that, which understates the entropy of what is loosely bound.", "°C": [200, 300, 400], "rev-vdW-DF2_zero_point_change_on_adsorbing_eV": -0.0, "free_energy_of_adsorption_at_10_Pa_eV": {"rev-vdW-DF2": [-0.34, -0.08, 0.18], "r²SCAN+rVV10": [-0.41, -0.16, 0.1], "optB88-vdW": [-0.24, 0.01, 0.27], "RPBE": [0.56, 0.82, 1.08]}, "log10_rate_constant_per_s": {"rev-vdW-DF2": [0.4, 3.3, 5.2], "r²SCAN+rVV10": [-0.4, 2.6, 4.7], "optB88-vdW": [1.4, 4.1, 5.9], "RPBE": [10.0, 11.2, 12.0], "range": [10.4, 8.6, 7.3], "range_without_RPBE": [1.8, 1.5, 1.2]}}, "in_rev-vdW-DF2": {"bonded": "Si to 2 Hf and 1 Si; H to 1 Hf (×2); Cl to 1 Hf", "bonds_to_the_slab_Å": {"Si1–Hf(s)": [2.66, 2.82], "Si1–Si(s)": [2.87], "H2–Hf(s)": [1.96], "H4–Hf(s)": [2.04], "Cl5–Hf(s)": [2.78]}, "own_bonds_Å": {"Si1–H2": 1.64, "Si1–H3": 1.49, "Si1–H4": 1.64, "Si1–Cl5": 2.3}, "bader_charge_e": -0.81, "bader_charges_e": {"Si1": 1.77, "H2": -0.6, "H3": -0.63, "H4": -0.62, "Cl5": -0.72}, "work_function_eV": {"clean": 4.4, "with_it": 4.58}, "d_band_centre_of_the_bonded_atoms_when_clean_eV": 1.4, "largest_move_of_a_slab_atom_Å": 0.2, "wavenumbers_cm-1": "93 103 140 212 254 293 495 574 670 739 1225 1329 1354 1451 2153", "poses_and_their_eV_above_it_on_the_structures_mesh": [["Si to 2 Hf and 1 Si; H to 1 Hf (×2); Cl to 1 Hf", 0.0], ["Si to 2 Hf; H to 1 Hf (×2); Cl to 1 Hf", 0.07], ["Si to 2 Hf and 1 Si; H to 1 Hf; Cl to 1 Hf", 0.16], ["Si to 2 Hf and 1 Si; H to 1 Hf (×2)", 0.22]], "structure_Å": "Si1 0.00 0.00 1.51; H2 1.54 -0.36 1.07; H3 0.34 0.57 2.85; H4 -1.60 0.36 1.53; Cl5 -0.19 -2.21 2.13; Hf(s) 1.21 -0.19 -0.85; Hf(s) -1.78 1.16 -0.34; Si(s) 0.59 2.37 0.02; Hf(s) 0.53 -3.43 -0.25"}, "run_times": ["a search for a fragment's poses with the learned potential PET-MAD (53 atoms): 157 s on 16 vCPUs (AMD EPYC).", "relaxations with a learned potential, and not DFT (53 atoms): 7 s on one shared H100.", "rev-vdW-DF2 relaxation of a slab, 6 runs (48 to 53 atoms): 42 to 184 s each on 16 vCPUs (AMD EPYC, Intel Xeon).", "rev-vdW-DF2 single point on a slab, with a search for lower electronic states, 4 runs (48 to 53 atoms): 25 to 360 s each on 16 vCPUs (Intel Xeon).", "r²SCAN+rVV10 single point on a slab, with a search for lower electronic states, 2 runs (48 to 53 atoms): 90 to 180 s each on 16 vCPUs (AMD EPYC, Intel Xeon).", "optB88-vdW single point on a slab, with a search for lower electronic states, 2 runs (48 to 53 atoms): 50 to 77 s each on 16 vCPUs (AMD EPYC, Intel Xeon).", "RPBE single point on a slab, with a search for lower electronic states, 2 runs (48 to 53 atoms): 24 to 44 s each on 16 vCPUs (AMD EPYC).", "rev-vdW-DF2 force constants of an adsorbate by finite differences in the DFT code (53 atoms): 758 s on 16 vCPUs (Intel Xeon)."]}